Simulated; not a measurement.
{"formula": "Au2SnBi", "space_group": "R-3m", "property": "optical response and colour of a metal", "method": {"name": "r²SCAN", "program": "dft", "known_error": "In our tests on 21 metals, its reflectance near 633 nm missed the measured one by 4 percentage points in the median, but by 19 to 28 in copper, TiN and AuAl₂, and in an earlier test by 38 in VN."}, "notes": ["The spectrum is that of independent particles, without local fields or spin–orbit coupling. The free electrons' damping isn't calculated, but taken as 0.1 eV. The transitions between bands are smeared by 0.1 eV, and their lifetimes, which would smooth peaks and dips, are left out.", "A reflectance is a flat surface's at normal incidence, and the colour is that of its mirror reflection in daylight. They and ε are means over polarisations. The film is free-standing and has that mean ε, and the sunlight is AM1.5G. The sphere is far smaller than the wavelength, and a value for a range is a mean over photon energy.", "r²SCAN puts the filled d bands of Au too high, so any transitions from them begin too low, in a true metal by some tenths of an eV.", "The lowest plasmon is taken as the first energy at which ε₁ rises through zero with an ε₂ under 2, or under 5 if that zero is sharp. The strongest peak of energy loss can lie far higher. Over 8 eV ε₁ often grazes zero, so the plasmon can be many eV wide, and another zero could have counted. Its energy hasn't been tested against measurement."], "values": {"unscreened_plasma_energy_of_free_electrons_eV": 8.55, "least_unscreened_plasma_energy_over_polarisations_eV": 8.07, "polarisation_of_plasmon_and_onset": "none, as they are those of the mean ε", "lowest_plasmon_eV": 9.78, "interband_onset_eV": null, "reflectance_percent": {"450 nm": 84, "550 nm": 82, "633 nm": 80, "650 nm": 80}, "permittivity_at_633_nm": {"ε1": -28, "ε2": 23}, "interband_ε2": {"0.5 eV": 136, "0.75 eV": 48, "1 eV": 33, "1.25 eV": 28, "1.5 eV": 27, "2 eV": 21, "3 eV": 5.9, "5 eV": 3.2}, "plasmonic_quality_−ε1/ε2_at_633_nm": 1.2, "colour_CIELAB": {"L*": 92, "a*": -1, "b*": -2, "C*": 2}, "sunlight_absorbed_by_an_opaque_piece_percent": 15, "daylight_through_a_10_nm_film_percent": 15, "width_of_hyperbolic_range_eV": 0.0, "absorption_of_a_small_sphere_in_water_um2_per_um3": {"400 to 700 nm": 6.8, "700 to 1350 nm": 1.8}, "mean_interband_ε2_from_800_to_2500_nm": 44}, "structure": {"cell": {"a": 4.114, "c": 19.795}, "sites": [["Au", "6c", 0, 0, 0.2561], ["Sn", "3a", 0, 0, 0], ["Bi", "3b", 0, 0, 0.5]], "relaxed_in": "r²SCAN", "starting_structure": "a calculated one from the Alexandria database"}, "ground_state": {"method": "r²SCAN", "program": "dft", "energy_above_hull_meV_per_atom": 37, "magnetic_order": "none"}, "notes_on_the_results": {"notes": ["The free electrons' plasma energy is 8.55 eV (8.8 across c and 8.1 along c). With the transitions between bands, the lowest plasmon lies at 9.78 eV, where the mean ε₁ rises through zero and ε₂, with the free electrons' part, is 1.2.", "Up to 8 eV, the mean ε₂ of the transitions between bands has a local peak of 3.2 at 5.1 eV. It is already over 1 at 0.3 eV, the lowest energy that is looked at, so no onset is given. A clear window, in which it stays under 1 just above the plasmon, is looked for only where the plasmon lies under 5 eV.", "The absorption of a small sphere of it in water has no strong, clear peak between 0.5 and 5 eV, but rises to 166 μm² per μm³ by 5 eV. The sphere's plasmon needs ε₁ near −3.5 and a small ε₂.", "The remaining notes are on the crystal's structure and ground state.", "Another structure of this formula, one from Alexandria in space group Pmmn, lies 37 meV per atom below the crystal."]}, "run_times": {"this_property": ["r²SCAN single point with independent-particle optics (4 atoms, 784 k-points, 63 bands, k·p interpolation between the k-points): 50 s on 4 vCPUs (Intel Xeon)."]}}